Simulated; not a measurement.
{"formula": "Dy3CuGeS7", "space_group": "P6_3", "property": "band gap under pressure", "method": {"name": "r²SCAN, from cells of slightly less and more volume with the shape and atoms relaxed, at 0 K", "program": "our DFT code", "known_error": "In our tests of r²SCAN on nine mostly stiff crystals without moments, the gap's dE/d ln V was on average 1.0 eV from the measured one and its dE/dP 7 meV per GPa, though a soft crystal's error per GPa can be many times that; none of those tests used our PAW files with 4f in the core."}, "notes": ["With 4f held in the core, the band edges are those of the other electrons, and the real crystal may have a 4f level between them.", "The remaining notes are on the crystal's structure and ground state.", "Dy is calculated as trivalent, with its 4f electrons held in the core, so their moment and levels are left out. Its PAW file is pslibrary's, regenerated with an added f projector that was set by agreement with VASP.", "r²SCAN puts Cu's and Ag's filled d levels too high, so such a compound's gap is typically 0.6 to 1.1 eV too narrow, and can close."], "structure": {"cell": {"a": 9.822, "c": 5.837}, "sites": [["Dy", "6c", 0.1357, 0.3582, 0], ["Cu", "2a", 0, 0, 0.0665], ["Ge", "2b", "1/3", "2/3", 0.4181], ["S", "2b", "1/3", "2/3", 0.7933], ["S", "6c", 0.1013, 0.2586, 0.5451], ["S", "6c", 0.0982, 0.577, 0.2587]], "relaxed_in": "r²SCAN", "starting_structure": "a calculated one from the Materials Project"}, "values": {"gap_slope_with_pressure_meV_per_GPa": 24.0, "gap_slope_with_log_volume_eV": -1.56, "least_direct_gap_slope_with_log_volume_eV": -1.6, "hydrostatic_bulk_modulus_GPa": 64.8}, "ground_state": {"method": "r²SCAN", "program": "our DFT code", "energy_above_hull_meV_per_atom": 0, "band_gap_eV": 2.13, "magnetic_order_without_4f_moments": "none"}, "notes_on_the_results": {"notes": ["With 2% less and more volume (steps of 0.02 in ln V), and the shape and atoms relaxed, the pressure changes by +1.40 and −1.19 GPa, which is a bulk modulus of 64.8 GPa. Each 1% of volume changes a by 0.14% and c by 0.72%.", "The r²SCAN gap changes by +29 meV when squeezed and by −33 meV when stretched, so dE/d ln V is −1.56 eV and dE/dP is 24.0 meV per GPa.", "The least direct gap changes by +30 meV when squeezed and by −34 meV when stretched, so its dE/d ln V is −1.60 eV and its dE/dP is 24.6 meV per GPa."]}, "run_times": {"this_property": ["Our DFT code, r²SCAN relaxation in a fixed cell, 7 runs (24 atoms, 112 k-points): from 16 s (3 steps) to 43 s (5 steps) on 16 vCPUs (AMD EPYC), summing to 3.2 min.", "Our DFT code, r²SCAN single point with band energies, 3 runs (24 atoms, 36 k-points, bands at 35 k-points): 16 to 17 s each on 16 vCPUs (AMD EPYC), summing to 50 s.", "Together these used 65 vCPU-minutes."]}}